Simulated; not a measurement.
{"formula": "SrLu2F8", "space_group": "C2/m", "property": "refractive index and optical absorption", "method": {"name": "r²SCAN by independent particles, moved to HSE06's gap, without excitons, local fields, phonons or spin–orbit coupling", "program": "dft", "known_error": "In our tests on 54 crystals with direct gaps over 1.2 eV, it missed the refractive index measured below the gap by 3% on average, while Abbe numbers were about a quarter too high, and absorption near the edge was often only half the measured."}, "notes": ["r²SCAN puts lutetium's filled 4f level too high, so it may form the valence top here or mix into it, where a real crystal's doesn't.", "The onsets rest on HSE06's gap, which is too narrow in such halides, and leave out excitons, which lower a real edge and so take back part of that error. In our tests on five, that gap lay from 1.5 eV under the measured edge of absorption to 0.3 above it.", "The remaining notes are on the crystal's structure and ground state.", "r²SCAN puts Lu's filled 4f levels above fluorine's 2p band, so a fluoride's gap can be too narrow in r²SCAN. In our tests two Lu fluorides' gaps lay 1.2 to 1.3 eV under those with Y in place of Lu, against 0.2 to 0.3 in HSE06.", "The gap of a halide in r²SCAN is typically 25 to 35% too narrow, by our tests."], "values": {"refractive_index_at_long_wavelengths": 1.55, "electronic_permittivity": 2.39, "refractive_index_at_589_nm": 1.55, "refractive_index_at_589_nm_by_polarisation": {"at 33° from c": 1.54, "at 21° from a": 1.56, "along b": 1.56}, "birefringence_at_long_wavelengths": 0.021, "birefringence_at_589_nm": 0.021, "abbe_number": 110, "onset_of_direct_absorption_at_1_per_μm_eV": 9.73, "onset_above_band_gap_eV": 0.35, "onset_of_direct_absorption_at_10_per_μm_eV": 10.4, "direct_absorption_at_589_nm_per_μm": 0, "efficiency_of_an_ideal_solar_cell_0.5_μm_thick_by_direct_absorption_percent": 0.0}, "structure": {"cell": {"a": 6.796, "b": 10.099, "c": 4.153, "beta": 101.27}, "sites": [["Sr", "2a", 0, 0, 0], ["Lu", "4h", 0, 0.3224, 0.5], ["F", "4g", 0, 0.2509, 0], ["F", "4i", 0.3833, 0, 0.2103], ["F", "8j", 0.1888, 0.1363, 0.5709]], "relaxed_in": "r²SCAN", "starting_structure": "a calculated one, made by putting other elements into a structure from the Materials Project or the Crystallography Open Database and relaxing it with the learned potential PET-OMat"}, "ground_state": {"method": "r²SCAN", "program": "dft", "energy_above_hull_meV_per_atom": 10, "magnetic_order": "none"}, "notes_on_the_results": {"notes": ["Every transition is moved up by 1.90 eV, which makes the least direct gap 9.51 eV, as in HSE06. The band gap in HSE06 is 9.39 eV, and without phonons nothing is absorbed between the two.", "The transition across r²SCAN's least direct gap, at Γ, is forbidden or nearly so: its Kane energy 2|p|²/m is under 0.01 eV. The first transition at that point whose mean Kane energy is 1 eV or more lies 0.20 eV higher.", "Some polarisation reaches 1 per μm at 9.69 eV, and at 10.24 eV all of them do, a spread of 0.55 eV. The first polarisation lies at 36° from c and the last at 45° from a, 88° apart.", "Up to 17 eV, the mean ε₂, smoothed by 0.1 eV, has a peak of 4.3 at 13.5 eV.", "Spin–orbit coupling, which is left out, narrows the band gap by 0.05 eV, but hardly changes the least direct one."]}, "run_times": {"this_property": ["HSE06 single point with band energies (11 atoms, 36 k-points, bands at 4 k-points): 11 s on 16 vCPUs (AMD EPYC).", "r²SCAN single point with independent-particle optics (11 atoms, 128 k-points, 111 bands, k·p interpolation between the k-points): 1.8 min on 4 vCPUs (AMD EPYC).", "r²SCAN single point with independent-particle optics (11 atoms, 128 k-points, 1 k-point for the optics, 41 empty bands): 25 s on 4 vCPUs (AMD EPYC).", "Together these used 12 vCPU-minutes."]}}